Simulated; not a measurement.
{"formula": "Mg3AgIn4", "space_group": "C2/m", "property": "plasma frequency and Fermi velocity", "method": {"name": "r²SCAN", "program": "The DFT code and BoltzTraP2 26.3.1", "known_error": "In our tests on 28 metals, its plasma frequencies missed the measured ones by 13% in the median and were mostly too high, most of all in the magnets Fe and FeSn, at 1.7 and 2.6 times the measured."}, "notes": ["The sums over the Fermi surface are at 300 K, without spin–orbit coupling. The plasma frequency is Drude's, unscreened. All electrons are taken to have one mean free path λ, which isn't calculated. Correlations that make electrons heavier are left out."], "caution": "Some of these results are doubtful; see the notes after them.", "values": {"plasma_frequency_eV": 6.95, "rms_fermi_velocity_1e5_m_per_s": 10.5, "resistivity_times_mean_free_path_1e-16_ohm_m2": 11.5, "lowest_plasma_frequency_eV": 6.38, "highest_plasma_frequency_eV": 7.59, "resistivity_times_mean_free_path_along_best_axis_1e-16_ohm_m2": 10.2, "resistivity_times_mean_free_path_along_worst_axis_1e-16_ohm_m2": 13.2}, "structure": {"cell": {"a": 26.099, "b": 3.178, "c": 4.567, "beta": 91.74}, "sites": [["Mg", "2a", 0, 0, 0], ["Mg", "4i", 0.1507, 0, 0.7405], ["Ag", "2d", 0, 0.5, 0.5], ["In", "4i", 0.2819, 0, 0.7531], ["In", "4i", 0.4032, 0, 0.7698]], "relaxed_in": "r²SCAN", "starting_structure": "a calculated one from the Alexandria database"}, "ground_state": {"method": "r²SCAN", "program": "dft", "energy_above_hull_meV_per_atom": 100, "magnetic_order": "none"}, "notes_on_the_results": {"notes": ["The plasma frequency is 7.59 eV along b, 6.82 at 37° from c and 6.38 at 29° from [101], with a root mean square of 6.95. On their own k-mesh, these sums have 0.40 states per eV and atom at the Fermi level.", "The resistivity times λ is 10.2 × 10⁻¹⁶ Ω m² along b, 11.5 at 26° from c and 13.2 at 18° from [101], with a harmonic mean of 11.5.", "A check of the slopes at some points suggests that the interpolation makes the plasma frequency about 3% too low.", "The remaining notes are on the crystal's structure and ground state.", "Started from a learned potential's guess instead, DFT relaxes the crystal into another form, with space group C2/m and 22.40 Å³ per atom, which is 46 meV per atom lower, and which the energy above the hull doesn't count."]}, "run_times": {"this_property": ["r²SCAN single point with band energies, 23 runs (8 atoms, 288 k-points): from 8 s (bands at 116 k-points) to 32 s (bands at 1,837 k-points) on 16 vCPUs, summing to 9.5 min.", "BoltzTraP2, band interpolation and Boltzmann transport, 4 runs (8 atoms): from 14 s (7 bands, 116 irreducible k-points) to 51 s (8 bands, 2,599 irreducible k-points) on 4 vCPUs (AMD EPYC), summing to 1.7 min.", "BoltzTraP2, band interpolation and Boltzmann transport, 2 runs (8 atoms, 8 bands): 3.3 min (7,717 irreducible k-points) and 17 min (16,536 irreducible k-points) on 32 vCPUs.", "Together these used 14 vCPU-hours."]}}